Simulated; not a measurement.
{"property": "formation energy and charge levels of a defect in a 2D semiconductor or insulator", "host": "monolayer WSe₂ (2H)", "formula": "WSe2", "defect": "Si on a site of Se", "symbol": "Si_Se", "series": ["Atoms on a site of Se, in monolayer WSe₂, with what is put in changing", "Monolayers with Si on the site of an anion, with the host changing", "Si_Se in monolayer WSe₂, with the biaxial strain changing"], "method": "Plane-wave PAW DFT in our DFT code, on a free-standing monolayer that repeats only in its plane, with no symmetry and no vibrations. r²SCAN+rVV10 made 66 rough relaxations in a cell of 48 sites at one k-point, from different sites, remade bonds, random moves and net spins, and from the lowest neutral shapes among 120 relaxations in the learned potential PET-MAD and in another. r²SCAN+rVV10 relaxed the lowest few at each charge in the main cell of 108 sites at Γ, and HSE06, which has no dispersion here, relaxed the lowest few of those, and each charge's shape at the next. r²SCAN+rVV10 also tried HSE06's lowest. rev-vdW-DF2 relaxed only r²SCAN+rVV10's lowest, or failing that HSE06's. Each of these three functionals has its own lattice, which is held. Forces were brought under 0.025 eV/Å. The charges from −2 to +2 were tried. The screened hybrid is a single point on HSE06's structure. It is r²SCAN with a share of exact exchange that follows the sheet's calculated screening, from 6% at short range to 100% at long range. Spin–orbit coupling is only in the values that name it, which are single points with any moment along the normal. Each listed charge's lowest state in the main cell was tested by our DFT code's search for lower electronic states. A charged cell is corrected to a lone defect by our own form of the dielectric-slab correction (after Komsa and others, Phys. Rev. X 4, 031044), with r²SCAN+rVV10's static polarisabilities and the far atoms' potentials.", "lab_check_and_known_error": "This kind missed its lab check for levels, sites and ionisation energies, and passed it for the type of doping. The levels were measured by tunnelling in Mo and W dichalcogenides on substrates, while these sheets are free, and are themselves uncertain by 0.1 to 0.35 eV. With spin–orbit shifts added, HSE06's one-electron levels missed 21 measured depths by 0.30 eV on average (14% of the gap, against a mark of 10%), mostly by being shallower, and ordered 87% of clearly different pairs rightly. Its charge transition levels missed 12 by 0.29 eV (15%), the screened hybrid's by 0.27 (14%), and both ordered only 55% rightly. HSE06 had the measured type of doping in 24 of 26 cases, and the site, shape or spin in 10 of 14, some of them measured on thicker crystals, and two hosts' ionisation energies missed by 3% on average. Before doubtful measurements were set aside those were 25 of 29, 10 of 15 and, for three hosts, 6%. No formation energy was checked against a measurement. In r²SCAN+rVV10, and mostly in Mo and W dichalcogenides, a cell about twice as large moved formation energies and levels by 0.02 eV on average (under 1% of the mean energy or gap), though a shallow carrier's can move by 0.2. In that functional VASP repeated 49 formation energies to 0.02 eV on average (0.7% of their mean size), and 99 levels to under 0.01 eV (0.3% of the gap). In 59 cases from across this kind, a search with three times the starts found an HSE06 state that was over 0.1 eV lower (4% of a typical gap) at 10 of 195 charges, by up to 0.85 eV, though at none in a Mo or W dichalcogenide.", "definitions": "A defect counts as named while its guests stay near their sites and no other atom leaves its own by most of a bond. Other defects of the same atoms, such as swaps, weren't searched in full. Charge transition levels are thermodynamic, between the lowest shapes and spins found at each charge, and include the weakly screened energy of charging a sheet in vacuum. Of the band gaps, only the screened hybrid's and G₀W₀'s have that energy too, so a level just beyond another method's edge (a negative depth) can be inside a free sheet's gap. The screened hybrid's depths can be a few tenths of an eV too large, as its gap is mostly wider than G₀W₀'s and lacks spin–orbit coupling. A substrate or a dielectric would narrow the gap, and make donors and acceptors shallower. A carrier spreads over the cell if its mean weight on the outer half of the atoms is over 60% of that on all. A charge that is only such a carrier isn't counted, and a method that doesn't hold a charge has no value for its levels. A defect that is positive at mid-gap acts as a donor, and one that is negative as an acceptor, while a neutral one may still be a deep trap. There two charges are given where a level lies within 0.1 eV, and a neutral defect's spread carrier counts as given up. The screening length is 2π times the in-plane polarisability. One-electron levels are Kohn–Sham eigenvalues above that method's valence band, aligned by the far atoms with no charge correction. They're among the ten bands on either side of the last filled one, less those that spread over the cell. Without spin or spin–orbit coupling each holds two electrons. HSE06's solid reservoirs have r²SCAN+rVV10's cells, which are scaled to its own minimum unless they hold layers, chains or molecules. In a limit that is rich in one of the host's elements, the monolayer sets the other's, and no further compound is considered. A method in which the monolayer is unstable against its elements has no such limits. Heights count from the bent sheet, and nearest atoms are in Å from the defect's middle, with z along the normal. Moments are Hirshfeld's. A small v is a vacancy.", "notes": ["At the charge +2, HSE06 didn't hold a further hole at the defect.", "In HSE06 the level to the charge +1 lies well inside the valence band, and isn't listed."], "host_values": {"lattice_constants_Å": {"HSE06": [3.287], "r²SCAN+rVV10": [3.299], "rev-vdW-DF2": [3.304]}, "bonds_in_HSE06_Å": {"W–Se": [2.52]}, "band_gap_eV": {"HSE06": 2.08, "screened hybrid": 2.58, "r²SCAN+rVV10": 1.7, "rev-vdW-DF2": 1.6, "r²SCAN+rVV10 with spin–orbit coupling": 1.41, "G₀W₀ from r²SCAN, on HSE06's structure": 2.35}, "valence_band_from_the_vacuum_eV": {"HSE06": -5.47, "screened hybrid": -5.77, "r²SCAN+rVV10": -5.34, "rev-vdW-DF2": -5.31, "r²SCAN+rVV10 with spin–orbit coupling": -5.09}, "static_screening_length_in_r²SCAN+rVV10_Å": 44.1, "formation_energy_eV_per_formula_unit": {"HSE06": -1.94, "r²SCAN+rVV10": -1.62, "rev-vdW-DF2": -1.48}}, "formation_energy_when_neutral_eV": {"from diamond-structure Si and solid Se (P3_121)": {"HSE06": 3.17, "r²SCAN+rVV10": 3.16, "rev-vdW-DF2": 2.91}, "on the two limits": "They are lower bounds, since a guest's own compounds with the host's elements may form first, which can raise them by several eV.", "W-rich, with Si from diamond-structure Si": {"HSE06": 2.2, "r²SCAN+rVV10": 2.35, "rev-vdW-DF2": 2.17}, "Se-rich, with Si from diamond-structure Si": {"HSE06": 3.17, "r²SCAN+rVV10": 3.16, "rev-vdW-DF2": 2.91}}, "charge_with_the_Fermi_level_at_mid_gap": {"HSE06": "0 or -1", "screened hybrid": "0 or -1", "r²SCAN+rVV10": "0 or -1", "rev-vdW-DF2": "0 or -1"}, "charges_stable_within_the_gap": {"HSE06": [0, -1], "screened hybrid": [0, -1]}, "charge_transition_levels": [{"transition": "(0/-1)", "from_the_vacuum_eV": {"HSE06": -4.43, "screened hybrid": -4.51, "r²SCAN+rVV10": -4.49, "rev-vdW-DF2": -4.43, "r²SCAN+rVV10 with spin–orbit coupling": -4.48}, "above_the_valence_band_eV": {"HSE06": 1.04, "screened hybrid": 1.25, "r²SCAN+rVV10": 0.86, "rev-vdW-DF2": 0.88, "r²SCAN+rVV10 with spin–orbit coupling": 0.61}, "below_the_conduction_band_eV": {"HSE06": 1.03, "screened hybrid": 1.32, "r²SCAN+rVV10": 0.85, "rev-vdW-DF2": 0.72, "r²SCAN+rVV10 with spin–orbit coupling": 0.8}}, {"transition": "(-1/-2)", "from_the_vacuum_eV": {"HSE06": -3.05, "screened hybrid": -3.05, "r²SCAN+rVV10": -3.1, "rev-vdW-DF2": -3.28, "r²SCAN+rVV10 with spin–orbit coupling": -3.1}, "above_the_valence_band_eV": {"HSE06": 2.43, "screened hybrid": 2.71, "r²SCAN+rVV10": 2.25, "rev-vdW-DF2": 2.04, "r²SCAN+rVV10 with spin–orbit coupling": 1.99}, "below_the_conduction_band_eV": {"HSE06": -0.35, "screened hybrid": -0.14, "r²SCAN+rVV10": -0.55, "rev-vdW-DF2": -0.44, "r²SCAN+rVV10 with spin–orbit coupling": -0.58}}], "agreement_of_the_methods": "HSE06, r²SCAN+rVV10 and rev-vdW-DF2 agree on the sign of the formation energy from the elements, and span 0.26 eV, or 8% of the largest. HSE06, screened hybrid, r²SCAN+rVV10 and rev-vdW-DF2 agree on its charge at mid-gap, though a level lies close to there. From the vacuum, the 4 functionals' (0/-1) levels span 0.08 eV, or 4% of HSE06's gap. From the vacuum, the 4 functionals' (-1/-2) levels span 0.23 eV, or 11% of HSE06's gap.", "states": [{"charge": 0, "method": "HSE06", "net_spin_μB": 0, "structure": "One Si lies 0.53 Å inwards from a site of Se, with 3 W at 2.38 Å and 1 Se at 2.65 Å.", "Bader_charges_e": ["Si +0.40"], "one_electron_levels_in_the_gap_eV": {"HSE06": ["1.59: empty, 45% on Si, 29% on W, 25% on Se"], "r²SCAN+rVV10 with spin–orbit coupling": ["0.94 (×2): empty"]}, "nearest_atoms": ["Si 0.00 0.00 1.12", "W 1.80 1.04 -0.04", "W 0.00 -2.08 -0.04", "W -1.80 1.04 -0.04", "Se 0.00 0.00 -1.53", "Se -3.32 0.00 1.66", "Se -1.66 2.87 1.66", "Se 1.66 -2.87 1.66", "Se 3.31 0.00 1.66", "Se 1.65 2.87 1.66", "Se -1.66 -2.87 1.66"], "next_states_found": [{"higher_by_eV": {"HSE06": 0.36}, "net_spin_μB": 2, "structure": "One Si lies 0.10 Å inwards and 0.06 Å sideways from a site of Se, with 3 W at 2.44, 2.49 and 2.51 Å."}]}, {"charge": -1, "method": "HSE06", "net_spin_μB": 1, "structure": "One Si lies 0.15 Å inwards from a site of Se, with 3 W at 2.46 Å.", "largest_moments_μB": ["Si 0.59", "W 0.06", "W 0.06", "W 0.06"], "Bader_charges_e": ["Si +0.15"], "one_electron_levels_in_the_gap_eV": {"HSE06": ["0.13: up, filled, 40% on Si, 39% on W, 21% on Se", "0.17 (×2): down, filled, 67% on W, 27% on Se, 6% on Si", "1.82: down, empty, 44% on Si, 32% on W, 24% on Se"], "r²SCAN+rVV10 with spin–orbit coupling": ["1.25: empty"]}, "charge_correction_eV": 0.75, "nearest_atoms": ["Si 0.00 0.00 1.48", "W 0.00 -1.93 -0.05", "W -1.67 0.96 -0.05", "W 1.67 0.96 -0.05", "Se 0.00 0.00 -1.68", "Se 1.64 -2.83 1.64", "Se -1.63 2.83 1.64", "Se 3.27 0.00 1.64", "Se 1.63 2.83 1.64", "Se -3.27 0.00 1.64", "Se -1.64 -2.83 1.64"]}, {"charge": -2, "method": "HSE06", "net_spin_μB": 0, "structure": "One Si lies 0.07 Å outwards from a site of Se, with 3 W at 2.55 Å.", "Bader_charges_e": ["Si +0.02"], "one_electron_levels_in_the_gap_eV": {"HSE06": ["0.50 (×2): filled, 56% on W, 28% on Se, 16% on Si", "0.89: filled, 50% on Si, 31% on W, 19% on Se"], "r²SCAN+rVV10 with spin–orbit coupling": ["0.26 (×2): filled", "0.36 (×2): filled", "0.68 (×2): filled"]}, "charge_correction_eV": 3.08, "nearest_atoms": ["Si 0.00 0.00 1.69", "W 0.00 -1.86 -0.05", "W -1.61 0.93 -0.05", "W 1.61 0.93 -0.06", "Se -3.24 0.01 1.63", "Se 1.61 -2.81 1.63", "Se 1.62 2.80 1.63", "Se -1.62 2.80 1.63", "Se 3.24 0.01 1.63", "Se -1.61 -2.81 1.63", "Se 0.00 0.00 -1.75"]}], "lowest_neutral_shapes_of_the_search": [{"method": "r²SCAN+rVV10, roughly, in the small cell", "above_the_lowest_eV": 0.0, "net_spin_μB": 0, "structure": "One Si lies 0.52 Å inwards from a site of Se, with 3 W at 2.38 Å and 1 Se at 2.67 Å."}, {"method": "r²SCAN+rVV10, roughly, in the small cell", "above_the_lowest_eV": 0.3, "net_spin_μB": 2, "structure": "One Si lies 0.09 Å inwards and 0.05 Å sideways from a site of Se, with 3 W at 2.45 and 2.50 (×2) Å."}, {"method": "r²SCAN+rVV10, roughly, in the small cell", "above_the_lowest_eV": 0.75, "net_spin_μB": 0, "structure": "One Si lies 0.18 Å outwards and 0.05 Å sideways from a site of Se, with 3 W at 2.59 and 2.62 (×2) Å."}], "run_times": ["r²SCAN+rVV10 single point in our DFT code (48 atoms): 18 s on 4 vCPUs (AMD EPYC).", "r²SCAN+rVV10 rough relaxations of the search, up to eight in turn, in our DFT code, 16 runs (48 atoms): 39 to 1,347 s each on 4 vCPUs (AMD EPYC, Intel Xeon).", "relaxations with a learned potential, and not DFT (48 atoms): 11 s on one shared H100.", "relaxations with the learned potential PET-MAD, and not DFT (48 atoms): 55 s on 16 vCPUs (Intel Xeon).", "r²SCAN+rVV10 single point in our DFT code, 6 runs (108 atoms): 36 to 105 s each on 16 vCPUs (AMD EPYC).", "r²SCAN+rVV10 relaxation in our DFT code, 11 runs (108 atoms): 44 to 215 s each on 16 vCPUs (AMD EPYC, AMD EPYC 9755, Intel Xeon).", "HSE06 single point in our DFT code (108 atoms): 14 s on one H200.", "HSE06 relaxation in our DFT code, 8 runs (108 atoms): 15 to 22 s each on one H200.", "HSE06 relaxation in our DFT code (108 atoms): 5,557 s on 16 vCPUs (AMD EPYC 9755).", "HSE06 relaxation in our DFT code (108 atoms): 25 s on one H100.", "HSE06 search for a lower electronic state in our DFT code, 4 runs (108 atoms): 35 to 56 s each on one H200.", "r²SCAN+rVV10 search for a lower electronic state in our DFT code, 4 runs (108 atoms): 199 to 422 s each on 16 vCPUs (AMD EPYC).", "screened hybrid single point in our DFT code (108 atoms): 24 s on one H100.", "screened hybrid single point with a search for a lower electronic state in our DFT code (108 atoms): 111 s on one H100.", "rev-vdW-DF2 single point in our DFT code (108 atoms): 27 s on 16 vCPUs (AMD EPYC).", "rev-vdW-DF2 relaxation with a search for a lower electronic state in our DFT code, 4 runs (108 atoms): 59 to 262 s each on 16 vCPUs (AMD EPYC).", "r²SCAN+rVV10 spin–orbit single point in our DFT code (108 atoms): 14 s on one H100.", "r²SCAN+rVV10 spin–orbit single point with a search for a lower electronic state in our DFT code, 4 runs (108 atoms): 17 to 36 s each on one H200.", "screened hybrid single point with a search for a lower electronic state in our DFT code, 3 runs (108 atoms): 49 to 91 s each on one H200."]}